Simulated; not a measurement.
{"formula": "K2NbBr4Cl2", "space_group": "C2/m", "property": "phonon spectrum", "method": {"name": "harmonic phonons by finite displacements in r²SCAN+rVV10", "program": "Our DFT code for the forces and phonopy 4.13 for the interpolation, with our own scripts for the force constants and sums", "known_error": "In our tests of r²SCAN, 11 of 136 crystals with a measured structure had an imaginary mode, and in 7 crystals whose lowest mode was at 20i to 73i cm⁻¹, VASP's lay within 9 cm⁻¹ of it."}, "notes": ["The force constants are from frozen waves at 8 distinct wavevectors, on a superlattice that is at least 14 Å across.", "Its magnetic state has less symmetry than its space group, as has any distortion that comes with it, which can split modes, and where it makes two kinds of one named point, the softer is listed.", "The LO–TO splitting is from Born charges and ε∞ found by perturbation theory in our DFT code with PBEsol+U, on the crystal as relaxed in PBEsol+U, with a U of 3.5 eV on Nb, so the longitudinal modes and the highest frequency are less sure than the rest.", "The optical frequencies at Γ are without the shift of the longitudinal modes.", "The zone's boundary is listed only where a wave doubles the cell.", "The dispersion's lines are in the reciprocal axes of the conventional cell, and run from Γ up to the wave that doubles the primitive cell. A point with * is interpolated, which is least sure for the lowest branches, and can make a real mode imaginary. At ζ = 0 the longitudinal modes have their shift for that direction. The moments make some equivalent directions unlike. Each line is only one of those, and its indices don't say which.", "A negative frequency is an imaginary one.", "Wavevectors q are in the reciprocal axes of the conventional cell.", "The remaining notes are on the crystal's structure and ground state.", "Without a U, the gap in r²SCAN+rVV10 of a compound with moments on an open d shell can be several times too narrow.", "r²SCAN+rVV10 can choose the wrong magnetic order, or give one to a crystal that really has none."], "caution": "Some of these results are doubtful; see the notes after them.", "values": {"has_imaginary_modes": true, "most_imaginary_frequency_cm-1": -21, "most_imaginary_at": "Γ", "highest_frequency_cm-1": 375, "optical_frequencies_at_gamma_cm-1": [-21, 29, 47, 47, 66, 68, 74, 77, 84, 86, 89, 90, 106, 122, 131, 139, 144, 154, 165, 177, 226, 228, 318, 339], "highest_longitudinal_frequency_at_gamma_cm-1": 375, "frequencies_at_zone_boundary_cm-1": {"q = (1, 0, 0)": [-6, 39, 40, 56, 57, 59, 60, 66, 71, 74, 83, 88, 90, 104, 106, 108, 123, 128, 128, 136, 146, 165, 188, 237, 240, 327, 344], "q = (0, 0, 1/2)": [18, 26, 30, 35, 42, 45, 52, 73, 74, 77, 79, 85, 86, 89, 102, 111, 119, 127, 134, 147, 148, 169, 182, 226, 243, 320, 348], "q = (1/2, 1/2, 0)": [18, 27, 30, 43, 56, 56, 61, 69, 70, 73, 85, 86, 89, 92, 97, 102, 117, 134, 136, 140, 148, 172, 180, 222, 237, 320, 351], "q = (1, 0, 1/2)": [20, 28, 37, 43, 46, 47, 60, 70, 70, 71, 77, 80, 87, 103, 105, 106, 122, 130, 130, 146, 151, 171, 183, 220, 232, 322, 354], "q = (1/2, 1/2, 1/2)": [27, 36, 38, 44, 50, 51, 60, 68, 70, 71, 77, 81, 92, 95, 102, 106, 121, 129, 134, 142, 150, 172, 182, 226, 237, 320, 342]}, "dispersion_cm-1": {"(ζ, 0, 0)": {"ζ = 0": [-21, 0, 0, 0, 29, 47, 47, 66, 68, 77, 84, 86, 86, 89, 95, 106, 128, 134, 139, 144, 154, 165, 177, 226, 229, 318, 374], "ζ = 1/12*": [-22, 5, 6, 8, 28, 47, 48, 65, 69, 77, 84, 86, 86, 89, 95, 106, 128, 134, 139, 144, 153, 165, 177, 226, 229, 318, 374], "ζ = 1/2*": [5, 25, 28, 33, 41, 54, 58, 62, 72, 77, 84, 86, 88, 93, 100, 106, 127, 131, 134, 142, 150, 165, 182, 231, 234, 322, 359], "ζ = 1": [-6, 39, 40, 56, 57, 59, 60, 66, 71, 74, 83, 88, 90, 104, 106, 108, 123, 128, 128, 136, 146, 165, 188, 237, 240, 327, 344]}, "(0, ζ, 0)": {"ζ = 0": [-21, 0, 0, 0, 29, 47, 66, 68, 70, 74, 77, 86, 89, 89, 90, 106, 122, 139, 139, 144, 154, 165, 177, 228, 254, 318, 339], "ζ = 1/2*": [25, 31, 39, 44, 48, 54, 64, 64, 73, 75, 81, 85, 87, 96, 99, 101, 121, 133, 135, 136, 151, 172, 181, 224, 244, 322, 342], "ζ = 1": [-6, 39, 40, 56, 57, 59, 60, 66, 71, 74, 83, 88, 90, 104, 106, 108, 123, 128, 128, 136, 146, 165, 188, 237, 240, 327, 344]}, "(0, 0, ζ)": {"ζ = 0": [-21, 0, 0, 0, 29, 47, 47, 66, 68, 77, 79, 84, 86, 89, 95, 106, 123, 131, 139, 152, 154, 165, 177, 226, 247, 318, 350], "ζ = 1/4*": [-10, 17, 18, 30, 39, 46, 53, 64, 72, 75, 79, 83, 84, 93, 100, 107, 121, 128, 137, 149, 152, 167, 179, 226, 245, 319, 349], "ζ = 1/2": [18, 26, 30, 35, 42, 45, 52, 73, 74, 77, 79, 85, 86, 89, 102, 111, 119, 127, 134, 147, 148, 169, 182, 226, 243, 320, 348]}}, "density_of_states": {"bin_width_cm-1": 20, "percent_of_modes": [2, 10, 12, 15, 13, 7, 11, 7, 5, 3, 0, 6, 1, 0, 0, 1, 3, 4, 0], "percent_imaginary": 0.3}, "mean_frequency_cm-1": null, "zero_point_energy_meV_per_atom": null, "vibrational_entropy_J_per_K_mol_atoms": null, "isochoric_heat_capacity_J_per_K_mol_atoms": null}, "structure": {"cell": {"a": 12.067, "b": 7.49, "c": 7.571, "beta": 129.49}, "sites": [["K", "4i", 0.2495, 0, 0.7725], ["Nb", "2a", 0, 0, 0], ["Br", "8j", 0.032, 0.2446, 0.2735], ["Cl", "4i", 0.2508, 0, 0.2016]], "relaxed_in": "r²SCAN+rVV10", "starting_structure": "a calculated one, made by putting other elements into a structure from the Materials Project or the Crystallography Open Database and relaxing it with the learned potential PET-OMat"}, "ground_state": {"method": "r²SCAN+rVV10", "program": "our DFT code", "energy_above_hull_meV_per_atom": 0, "magnetic_order": "antiferromagnetic"}, "notes_on_the_results": {"notes": ["There are imaginary modes at 2 of the 8 wavevectors that were calculated. The lowest calculated mode is 21i cm⁻¹ at Γ. It has 58% of its kinetic energy on Br, 28% on Cl and 14% on K. Cl moves furthest. So the crystal would probably distort at 0 K, unless zero-point motion prevents it. Heat can make such a structure stable, which harmonic phonons can't show.", "The sums over the modes don't count as values, since they need every mode to be real. With every imaginary mode, which is 0.3% of all, taken as a real one of the same size, the sums over the zone give a mean frequency of 119 cm⁻¹, a zero-point energy of 22.1 meV per atom, and at 298 K an entropy of 45.2 and a heat capacity of 24.0 J/(K·mol of atoms). The lowest gap in the spectrum runs from 111 to 117 cm⁻¹.", "The forces are those of its calculated antiferromagnetic order at 0 K."]}, "run_times": {"this_property": ["Our DFT code, r²SCAN+rVV10 single point, 136 runs (spin-polarised): from 23 s (18 atoms, 108 k-points) to 4.9 min (36 atoms, 54 k-points) on 16 vCPUs, summing to 2.8 h.", "Our DFT code, PBEsol+U single point, 4 runs (18 atoms, spin-polarised): from 22 s to 39 s (both of those: 12 k-points, light settings) on 4 vCPUs (Intel Xeon), summing to 2.0 min.", "Our DFT code, PBEsol+U search for the lowest filling of the orbitals, 2 runs (18 atoms, 4 k-points, spin-polarised, light settings): 19 to 55 s each on 4 vCPUs (Intel Xeon).", "Our DFT code, PBEsol+U relaxation, 3 runs (18 atoms, spin-polarised): from 11 s (24 k-points, 3 steps) to 36 s (24 k-points, 9 steps) on 16 vCPUs, summing to 64 s.", "Our DFT code, PBEsol+U single point with band energies, 2 runs (18 atoms, 80 k-points, spin-polarised): 23 s (bands at 72 k-points) and 25 s (bands at 30 k-points) on 16 vCPUs.", "Our DFT code, PBEsol+U DFPT permittivity and Born charges with their ground state (18 atoms, 36 k-points, further k-points of its own for the field's response, spin-polarised): 84 s on 16 vCPUs (AMD EPYC).", "phonopy, phonon spectrum and thermal properties from given force constants (9 atoms): 3 s on 4 vCPUs (AMD EPYC).", "phonopy, phonon density of states from given force constants (9 atoms): 2 s on 4 vCPUs (AMD EPYC).", "phonopy, phonon dispersion from given force constants (9 atoms): 1 s on 4 vCPUs (AMD EPYC).", "Together these used 46 vCPU-hours."]}}